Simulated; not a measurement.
{"material": "P4₁32 Mo₃Al₂C(100) on I4/mcm Fe₂B(001)", "family": "joints between two conductors", "design": {"substrate": "Fe2B", "film": "Mo3Al2C", "fit": 1}, "method": "One abrupt interface between two stoichiometric slabs in vacuum, at 0 K, with the film strained to the substrate. Indices are on the axes of each space group's standard setting. Each crystal was relaxed beforehand in r²SCAN+rVV10 in VASP. The learned potential PET-MAD ranked its faces and endings, and with D3 chose the arrangement, and but for magnetic metals and some other magnets set the film's thinning and inner displacements and each slab's far face, which DFT holds as they are. r²SCAN+rVV10 in our DFT code (PAW, 480 eV, dipole correction) relaxed up to 6 Å on each side of the interface, and the same atoms of each slab alone, for up to three pairs of endings. The values are those of the pair with the highest work of separation less the cost of its two cuts, which is the potential's less what the bare slabs gain in DFT.", "check_against_measurements": {"summary": "The works were compared with published values for 30 pairs. The 6 pairs of solid elements, whose values rest on estimated surface energies, were 0.27 J/m² off (root mean square), but the 24 of a metal on a carbide, nitride or boride, mostly measured as liquid drops and then raised by 28% (the median by which the solid metals' calculated surface energies exceed their liquids' measured surface tensions), were 1.3 J/m² too high on average, and their differences hardly beat predicting none (1.15 against 1.26 J/m²). The work functions of 41 faces, nearly all of elements, were 0.31 eV off, and 0.11 eV too low on average. Works between other compounds, and the distance, are unchecked. About a fifth of the library was added after this comparison: most of its magnets, ordered alloys and semimetals, every crystal of over 24 atoms, and those with Pr, Nd or a noble gas.", "properties": {"work of separation": {"bar": "missed, with an error in a change of 1.18 J/m², against a bar of 0.45 and 1.44 for predicting no change", "least_change_taken_as_resolved": "1.45 J/m²"}, "contact potential": {"bar": "missed, with an error in a change of 0.41 eV, against a bar of 0.30 and 0.82 for predicting no change", "least_change_taken_as_resolved": "0.45 eV"}}}, "warnings": ["Nothing tests how far the two crystals would react in time, or whether this interface could be grown. Other faces, endings or oxygen contents can give very different values."], "substrate": {"formula": "Fe2B", "space_group": "I4/mcm", "lattice_lengths_A": [5.081, 5.081, 4.226], "face": "(001)", "cells_in_the_ending": 1, "outer_planes_before_relaxing": "B₂, Fe₄ at 1.1 Å, B₂ at 2.1 Å", "on_the_relaxed_bare_face": "each element's outermost atom lies at a depth of 0.0 Å for B and 0.7 Å for Fe", "bare_work_function_eV": 5.45}, "film": {"formula": "Mo3Al2C", "space_group": "P4_132", "lattice_lengths_A": [6.846, 6.846, 6.846], "face": "(100)", "cells_in_the_ending": 1, "outer_planes_before_relaxing": "MoAl, MoC at 0.5 Å, MoAl at 1.0 Å, MoAl at 1.8 Å", "on_the_relaxed_bare_face": "each element's outermost atom lies at a depth of 0.0 Å for Al, 0.1 Å for Mo and 0.4 Å for C", "note": "The lattice lengths are the unstrained crystal's, and the bare levels the strained film's.", "bare_work_function_eV": 4.31}, "fit": "1 cell of Mo₃Al₂C(100) on 2 of Fe₂B(001), with [001] along [1-10], in 51.6 Å² and 114 atoms; the film is strained by +5.0% and +5.0% in the plane and −4.5% along its normal", "values": {"work_of_separation_J_per_m2": 4.43, "shortest_distance_across_A": 1.57, "contact_potential_eV": -1.13}, "standard_errors": {"work_of_separation_J_per_m2": 0.1, "contact_potential_eV": 0.08, "shortest_distance_across_A": 0.03}, "definitions": {"work_of_separation_J_per_m2": "The energy to part the interface into two relaxed slabs, with the film still strained.", "shortest_distance_across_A": "The shortest distance between an atom of the substrate and one of the film.", "contact_potential_eV": "The film's work function less the substrate's, on the bare faces that join.", "standard_errors": "Rough allowances for tied endings, a field in a slab, charge in r²SCAN's bands or a semimetal's gap on the k-mesh. They aren't statistical, and leave out the method's own error."}, "search": ["the learned potential PET-MAD, with D3's dispersion, relaxed 96 placings of 9 pairs of endings, and has a work of separation of 5.50 J/m² for this one", "Fe₂B ends, before relaxing and in one cell of its face, in B₂, Fe₄ at 1.1 Å, B₂ at 2.1 Å", "Mo₃Al₂C ends, before relaxing and in one cell of its face, in MoAl, MoC at 0.5 Å, MoAl at 1.0 Å, MoAl at 1.8 Å", "Mo₃Al₂C is chiral, and the search may have laid it in either hand", "the potential has no spin, and was given Cr in place of Fe", "in the search, ferromagnetic Fe₂B kept its bulk's structure throughout"], "other_endings": ["in the same DFT with Fe₂B ending in B, Fe₄ at 1.1 Å, B₂ at 2.1 Å (the cut goes through a plane of B₂, and leaves it partly filled, with B), which ranks 0.57 J/m² behind: contact potential −0.96 eV and work of separation 4.23 J/m², with a bare work function of 5.28 eV for Fe₂B and C–B nearest across (its joined cell's furthest atom, of Al, moved 0.50 Å)", "in the same DFT with Fe₂B ending in Fe₄, B₂ at 1.1 Å, Fe₄ at 2.1 Å, which ranks 0.89 J/m² behind: contact potential −0.45 eV and work of separation 4.32 J/m², with a bare work function of 4.76 eV for Fe₂B and C–Fe nearest across (its joined cell's furthest atom, of Al, moved 0.55 Å)", "another pair of endings ties with the first, in this ranking or in the potential's alone, so its values could have come first"], "bonding": "shortest distance across 1.57 Å (C–B, the film's atom first); contacts within 1.17 times their covalent radii and 0.7 Å of both atoms' shortest: C–B 1.9 per nm² at 1.57 Å, Mo–B 11.6 per nm² at 2.17–2.50 Å, Al–B 7.7 per nm² at 2.21–2.36 Å, Al–Fe 11.6 per nm² at 2.41–2.90 Å, Mo–Fe 15.5 per nm² at 2.49–3.21 Å", "structure": {"cell_A": [[5.081, 5.081, 0.0], [-5.081, 5.081, 0.0], [0.0, 0.0, 36.0]], "symbols": "Fe Fe Fe Fe B B Fe Fe Fe Fe B B Fe Fe Fe Fe B B Fe Fe Fe Fe B B Fe Fe Fe Fe B B Fe Fe Fe Fe B B Fe Fe Fe Fe B B Fe Fe Fe Fe B B Fe Fe Fe Fe B B Fe Fe Fe Fe B B Fe Fe Fe Fe B B Fe Fe Fe Fe B B Mo Al Mo C Al Mo Mo Al Mo C Al Mo Mo Al Mo C Al Mo Mo Al Mo C Al Mo Mo Al Mo C Al Mo Mo Al Mo C Al Mo Mo Al Mo C Al Mo", "substrate_atoms": 72, "positions_from_the_learned_potential_A": [[-3.39, 5.93, 6.57], [3.39, 4.23, 6.57], [-0.85, 6.77, 6.57], [0.85, 3.39, 6.57], [0.0, 0.0, 7.63], [-2.54, 7.62, 7.63], [-0.85, 8.47, 8.69], [0.85, 1.69, 8.69], [1.69, 4.23, 8.69], [-1.69, 5.93, 8.69], [2.54, 2.54, 9.74], [0.0, 0.0, 9.74], [-3.39, 5.93, 10.8], [3.39, 4.23, 10.8], [-0.85, 6.77, 10.8], [0.85, 3.39, 10.8], [0.0, 5.08, 11.86], [2.54, 2.54, 11.86], [-0.85, 8.47, 12.91], [0.85, 1.69, 12.91], [1.69, 4.23, 12.91], [-1.69, 5.93, 12.91], [2.54, 2.54, 13.97], [0.0, 5.08, 13.97], [-3.39, 5.93, 15.03], [3.39, 4.23, 15.03], [-0.85, 6.77, 15.03], [0.85, 3.39, 15.03], [-0.0, 5.08, 16.08], [2.54, 2.54, 16.08], [-0.85, 8.47, 17.14], [0.85, 1.69, 17.14], [1.69, 4.23, 17.14], [-1.69, 5.93, 17.14], [-2.54, 7.62, 18.2], [-0.0, 5.08, 18.2], [1.69, 5.93, 6.57], [-1.69, 4.23, 6.57], [-0.85, 1.69, 6.57], [0.85, 8.47, 6.57], [-0.0, 5.08, 7.63], [2.54, 7.62, 7.63], [-0.85, 3.39, 8.69], [0.85, 6.77, 8.69], [-3.39, 4.23, 8.69], [3.39, 5.93, 8.69], [2.54, 7.62, 9.74], [-0.0, 5.08, 9.74], [1.69, 5.93, 10.8], [-1.69, 4.23, 10.8], [-0.85, 1.69, 10.8], [0.85, 8.47, 10.8], [-0.0, 10.16, 11.86], [2.54, 7.62, 11.86], [-0.85, 3.39, 12.91], [0.85, 6.77, 12.91], [-3.39, 4.23, 12.91], [3.39, 5.93, 12.91], [2.54, 7.62, 13.97], [-0.0, 10.16, 13.97], [1.69, 5.93, 15.03], [-1.69, 4.23, 15.03], [-0.85, 1.69, 15.03], [0.85, 8.47, 15.03], [-0.0, 10.16, 16.08], [2.54, 7.62, 16.08], [-0.85, 3.39, 17.14], [0.85, 6.77, 17.14], [-3.39, 4.23, 17.14], [3.39, 5.93, 17.14], [2.54, 7.62, 18.2], [-0.0, 10.16, 18.2], [2.31, 2.78, 29.43], [-1.97, 5.13, 29.41], [-0.76, 2.7, 28.73], [-0.89, 8.23, 29.09], [0.77, 5.12, 28.93], [1.04, 8.15, 28.51], [3.49, 4.86, 27.98], [-3.99, 5.85, 27.93], [-1.29, 7.01, 27.3], [2.83, 6.9, 27.75], [1.18, 3.27, 27.05], [-1.83, 4.01, 26.92], [1.38, 6.35, 26.41], [0.42, 9.09, 26.18], [-0.82, 1.58, 25.77], [-0.72, 5.62, 25.9], [3.04, 3.97, 25.46], [-2.93, 6.11, 25.26], [0.11, 4.14, 24.71], [-2.78, 3.22, 24.56], [-0.41, 7.07, 24.19], [0.5, 1.99, 24.21], [2.23, 5.86, 23.89], [0.11, 10.0, 23.69], [2.16, 2.92, 23.12], [-2.03, 5.08, 22.85], [-0.84, 2.43, 22.63], [-0.77, 8.45, 22.53], [0.47, 5.02, 22.15], [1.37, 7.86, 22.03], [3.18, 5.0, 21.64], [-4.14, 5.78, 21.45], [-1.12, 7.03, 21.0], [2.89, 7.18, 20.91], [1.29, 3.14, 20.38], [-1.3, 4.11, 20.25], [1.36, 5.97, 19.67], [0.76, 8.49, 19.4], [-0.79, 1.64, 19.5], [-0.87, 5.93, 19.14], [3.32, 4.27, 19.21], [-3.08, 5.8, 19.2]], "relaxed_positions_A": [[-3.39, 5.93, 6.57], [3.39, 4.23, 6.57], [-0.85, 6.77, 6.57], [0.85, 3.39, 6.57], [0.0, 0.0, 7.63], [-2.54, 7.62, 7.63], [-0.85, 8.47, 8.69], [0.85, 1.69, 8.69], [1.69, 4.23, 8.69], [-1.69, 5.93, 8.69], [2.54, 2.54, 9.74], [0.0, 0.0, 9.74], [-3.39, 5.93, 10.8], [3.39, 4.23, 10.8], [-0.85, 6.77, 10.8], [0.85, 3.39, 10.8], [0.0, 5.08, 11.86], [2.54, 2.54, 11.86], [-0.85, 8.47, 12.91], [0.85, 1.69, 12.91], [1.69, 4.23, 12.91], [-1.69, 5.93, 12.91], [2.54, 2.55, 13.98], [-0.0, 5.08, 13.94], [-3.37, 5.91, 15.01], [3.38, 4.27, 15.02], [-0.82, 6.78, 15.0], [0.84, 3.42, 15.04], [-0.02, 5.08, 16.12], [2.54, 2.57, 16.02], [-0.82, 8.48, 17.06], [0.79, 1.76, 17.04], [1.61, 4.25, 17.24], [-1.65, 5.99, 17.08], [-2.56, 7.64, 17.84], [-0.09, 5.06, 18.13], [1.69, 5.93, 6.57], [-1.69, 4.23, 6.57], [-0.85, 1.69, 6.57], [0.85, 8.47, 6.57], [0.0, 5.08, 7.63], [2.54, 7.62, 7.63], [-0.85, 3.39, 8.69], [0.85, 6.77, 8.69], [-3.39, 4.23, 8.69], [3.39, 5.93, 8.69], [2.54, 7.62, 9.74], [0.0, 5.08, 9.74], [1.69, 5.93, 10.8], [-1.69, 4.23, 10.8], [-0.85, 1.69, 10.8], [0.85, 8.47, 10.8], [0.0, 10.16, 11.86], [2.54, 7.62, 11.86], [-0.85, 3.39, 12.91], [0.85, 6.77, 12.91], [-3.39, 4.23, 12.91], [3.39, 5.93, 12.91], [2.54, 7.62, 13.96], [0.0, 10.17, 13.95], [1.68, 5.93, 15.04], [-1.67, 4.22, 15.04], [-0.84, 1.7, 15.03], [0.85, 8.48, 15.02], [0.02, 10.18, 16.09], [2.55, 7.6, 16.08], [-0.92, 3.4, 17.25], [0.87, 6.79, 17.15], [-3.36, 4.21, 17.13], [3.37, 5.91, 17.17], [2.54, 7.54, 18.21], [0.08, 10.19, 18.03], [2.31, 2.76, 29.47], [-1.96, 5.11, 29.45], [-0.75, 2.68, 28.77], [-0.88, 8.21, 29.13], [0.77, 5.1, 28.97], [1.05, 8.13, 28.55], [3.5, 4.84, 28.03], [-3.99, 5.83, 27.97], [-1.29, 6.99, 27.34], [2.84, 6.88, 27.8], [1.19, 3.25, 27.09], [-1.83, 3.99, 26.96], [1.39, 6.33, 26.45], [0.42, 9.07, 26.22], [-0.82, 1.56, 25.81], [-0.71, 5.6, 25.94], [3.05, 3.95, 25.5], [-2.92, 6.09, 25.3], [0.11, 4.12, 24.75], [-2.77, 3.2, 24.6], [-0.4, 7.05, 24.23], [0.5, 1.97, 24.25], [2.24, 5.82, 23.92], [0.13, 9.96, 23.72], [2.16, 2.94, 23.14], [-2.04, 5.04, 22.89], [-0.84, 2.41, 22.64], [-0.76, 8.44, 22.55], [0.45, 5.01, 22.2], [1.35, 7.76, 22.06], [3.16, 5.03, 21.57], [-4.09, 5.74, 21.44], [-1.09, 7.0, 21.04], [2.9, 7.12, 20.91], [1.26, 3.16, 20.51], [-1.37, 4.05, 20.36], [1.31, 5.94, 19.67], [0.85, 8.57, 19.43], [-0.71, 1.58, 19.5], [-0.91, 5.83, 19.23], [3.34, 4.12, 19.17], [-3.07, 5.97, 19.12]], "largest_force_eV_per_A": 0.048}, "run_times": ["structure search with the learned potential PET-MAD and D3 (114 atoms): 474 s on 16 vCPUs (AMD EPYC).", "r²SCAN+rVV10 relaxation of a slab in our DFT code (114 atoms): 1,424 s on 16 vCPUs (AMD EPYC).", "r²SCAN+rVV10 single point of a slab in our DFT code, 3 runs (114 atoms): 578 to 690 s each on 60 vCPUs (AMD EPYC).", "r²SCAN+rVV10 relaxation of a slab in our DFT code, 6 runs (42 to 114 atoms): 84 to 1,552 s each on 16 vCPUs (AMD EPYC).", "r²SCAN+rVV10 single point of a slab in our DFT code, 4 runs (42 to 72 atoms): 26 to 504 s each on 16 vCPUs (AMD EPYC, Intel Xeon)."]}